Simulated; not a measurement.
{"step": "HfH(cyclo[CCHCHCHCH])* → HfH* + cyclo[CCHCHCHCH]*", "face": "HfN(100)", "about": "Part of a network of reactions for the thermal atomic layer deposition of HfN on itself. The slab was cut from the crystal at rev-vdW-DF2's lattice (a = 4.529 Å), and is 6.9 Å thick, with its lowest 50% of atoms held and Hf and N outermost. In rev-vdW-DF2 it had the lowest surface energy of 6 endings with the film's own formula, of 6 low-index faces that aren't polar, each in its smallest cell. In rev-vdW-DF2's tests of this slab with Cl, CO and an adatom, a finer k-mesh than the energies' moved an energy of adsorption by up to 0.02 eV (1.1%), a wider cell (where the site was the same) by 0.01 eV (0.6%), and more held layers by 0.07 eV (3.0%), where the percentages are of those energies' mean size. Its low work function can bring the program's warning of density in the vacuum, but 7.5 Å more vacuum moved the energies of NH₃, NH₂ and Br by at most 0.001 eV (0.1% of their binding). Vibrations are taken on a rigid slab, so by the reduced mass the stretch of a bond to one of its N, other than H's, can be a quarter or more too low.", "method": "Plane-wave PAW DFT in our DFT code. rev-vdW-DF2 made the structures and vibrations, from starts that learned potentials proposed, and r²SCAN+rVV10, optB88-vdW and RPBE are single points on those structures. optB88-vdW is close kin to rev-vdW-DF2, so their agreement shows little, and RPBE has no dispersion, so it binds large fragments too weakly. A star marks what is adsorbed. Each fragment is alone in its cell on a clean face, where a film that grows is crowded and rough. Energies are electronic, with no zero-point energy unless they say so. The slab is Hf40N40, with its lowest 40 atoms held, in a cell of 1.03 nm² by 25 Å, with a dipole correction. Its k-mesh is 2×2 shifted for structures and 3×3 for energies, which are extrapolated from a Gaussian smearing of 0.2 eV. Each energy had a search for lower electronic states. rev-vdW-DF2's also tested for a magnet, and the other methods have spin only where it found one. Wavenumbers are with the slab held still, so by the reduced mass the stretch of a bond to one of its atoms is too low, by up to about half where that atom is much the lighter. Reactants and products are each at their lowest found, and apart, from runs that aren't among those timed here. Atoms count as bonded within 1.22 times the sum of their covalent radii plus 0.1 Å, and hollows of different stacking aren't told apart.", "search": "The learned potential PET-MAD began 32 scans, and refined the lowest. Another learned potential climbed from 32 copies of the lowest tops. DFT tried 2 of the lowest paths, and a lower one may exist. Moves between sites and conformers are taken to be faster than the step. One calculator jumped between all these structures, which is the likely cause of any warning on its trajectory's energy.", "known_errors": ["Against 15 barriers of small molecules on Ru, Rh, Ir and NiAl, derived from measurements (three are those of functionals that match molecular beams, one of them RPBE), the mean absolute error was 0.41 eV (46% of the mean size) in rev-vdW-DF2, 0.50 (55%) in r²SCAN+rVV10, 0.35 (39%) in optB88-vdW and 0.16 (18%) in RPBE. On average rev-vdW-DF2 put the 7 from the gas 0.56 eV (77%) too low, the 5 splittings on the surface 0.29 eV (31%) too low and the 3 recombinations 0.28 eV (22%) too high. In rev-vdW-DF2, 29 differences between them of over 0.2 eV (0.87 on average) were 58% off, and 86% had the right sign. So rev-vdW-DF2 missed our pass mark (0.2 eV and 25%, with differences under 50% off and 85% right in sign). RPBE met it. Trends between faces are barely tested. No measured case had a halogen, a precursor or a large ligand, or was on Mo or a silicide.", "In all 26 whole reactions that were checked against tabulated enthalpies (of metal halides, carbonyls and RuO₄), all four methods put the way from the gaseous precursor to the film too far uphill, by a mean 1.6 to 1.9 eV a molecule (47% to 57% of the mean size). Their spread doesn't show this error, and how it's shared among the steps is unknown.", "A random 162 steps were searched again on PET-MAD alone, about three times as hard and from another seed. In rev-vdW-DF2 its top was over 0.1 eV lower (about 14% of a typical barrier) in 24, and that much higher in 11. Only 10 of the lower ones were converged saddles that lead to the products, and those were at most 0.5 eV lower.", "As a test of the program alone, VASP made r²SCAN+rVV10 single points on the same structures for 1099 steps of smaller fragments without spin. Its barriers differed from our DFT code's by a mean 0.004 eV (0.6% of their mean size), and by at most 0.03."], "outcome": "The top is a saddle that was converged on DFT's forces, with a negative curvature along its mode. DFT relaxations from its two sides gave the structures before and after it. Those could stop at 0.05 eV/Å, so either may be a shelf and no true minimum. It's the highest point of a path of several stages, not all of which DFT followed.", "top_above_the_reactants_eV": {"rev-vdW-DF2": 2.23, "r²SCAN+rVV10": 2.27, "optB88-vdW": 2.14, "RPBE": 2.66, "range": "0.52 eV, 22% of their mean size (0.13 eV without RPBE)"}, "reaction_energy_eV": {"rev-vdW-DF2": 1.81, "r²SCAN+rVV10": 1.73, "optB88-vdW": 1.69, "RPBE": 2.07, "range": "0.38 eV, 21% of their mean size (0.12 eV without RPBE)", "signs": "agree"}, "rates": {"about": "By transition-state theory, at kT/h over the highest in free energy of the top and the two sides, with no tunnelling, diffusion or count of equivalent paths. Where two fragments meet, a constant is per site, and is to be multiplied by both coverages. The adsorbate's atoms vibrate harmonically on a rigid slab, with imaginary modes and those under 50 cm⁻¹ raised to that, which understates the entropy of what is loosely bound.", "°C": [200, 300, 400], "forward": {"rev-vdW-DF2_zero_point_change_to_the_top_eV": -0.09, "rev-vdW-DF2_prefactor_over_the_top_at_300_°C_per_s": "4.5e+12", "log10_rate_constant_per_s": {"rev-vdW-DF2": [-10.2, -6.2, -3.3], "r²SCAN+rVV10": [-10.7, -6.6, -3.7], "optB88-vdW": [-9.3, -5.4, -2.7], "RPBE": [-14.8, -10.0, -6.6], "range": [5.5, 4.6, 3.9], "range_without_RPBE": [1.4, 1.2, 1.0]}}, "backward": {"rev-vdW-DF2_zero_point_change_to_the_top_eV": -0.02, "rev-vdW-DF2_prefactor_over_the_top_at_300_°C_per_s": "2.1e+12", "log10_rate_constant_per_s": {"rev-vdW-DF2": [8.1, 8.9, 9.4], "r²SCAN+rVV10": [6.7, 7.7, 8.4], "optB88-vdW": [7.7, 8.5, 9.1], "RPBE": [6.3, 7.4, 8.1], "range": [1.8, 1.5, 1.3], "range_without_RPBE": [1.4, 1.2, 1.0]}}}, "in_rev-vdW-DF2": {"apart": {"HfH(cyclo[CCHCHCHCH])*": "Hf to 4 Hf and 1 N; C to 1 Hf; H to 1 Hf", "HfH*": "Hf to 4 Hf and 1 N; H to 1 Hf", "cyclo[CCHCHCHCH]*": "C to 1 Hf (×3)"}, "along_the_path": {"before": {"eV_against_the_top_on_the_structures_mesh": -1.62, "parting_Hf1–C2_Å": 2.31, "bonded": "Hf to 4 Hf and 1 N; C to 1 Hf; H to 1 Hf"}, "top": {"eV_against_the_top_on_the_structures_mesh": 0.0, "parting_Hf1–C2_Å": 4.03, "bonded": "Hf to 4 Hf and 1 N; C to 2 Hf; C to 1 Hf (×4); H to 1 Hf"}, "after": {"eV_against_the_top_on_the_structures_mesh": -0.36, "parting_Hf1–C2_Å": 4.79, "bonded": "Hf to 4 Hf and 1 N; C to 1 Hf (×3); H to 1 Hf"}}, "at_the_top": {"bonds_to_the_slab_Å": {"Hf1–N(s)": [2.1], "Hf1–Hf(s)": [3.06, 3.08, 3.09, 3.1], "C2–Hf(s)": [2.39, 2.73], "C3–Hf(s)": [2.65], "C5–Hf(s)": [2.76], "C7–Hf(s)": [2.71], "C9–Hf(s)": [2.59], "H11–Hf(s)": [2.01]}, "own_bonds_Å": {"C2–C3": 1.45, "C3–C5": 1.42, "C5–C7": 1.43, "C2–C9": 1.43, "C7–C9": 1.43, "Hf1–H11": 1.93}, "bader_charge_e": -1.26, "bader_charges_e": {"Hf1": 0.64, "C2": -0.47, "C3": -0.22, "C5": -0.18, "C7": -0.21, "C9": -0.22}, "work_function_eV": {"clean": 2.87, "with_it": 3.27}, "d_band_centre_of_the_bonded_atoms_when_clean_eV": 1.44, "largest_move_of_a_slab_atom_Å": 0.28, "wavenumbers_cm-1": "59i 71 81 104 127 148 214 254 299 520 570 611 660 698 736 773 794 822 976 987 1022 1062 1078 1109 1247 1294 1340 1366 1400 2787 3027 3043 3064", "structure_Å": "Hf1 0.00 0.00 2.04; C2 -0.94 -3.92 2.07; C3 -1.60 -5.20 2.27; H4 -1.09 -6.16 2.38; C5 -3.00 -5.02 2.49; H6 -3.69 -5.78 2.87; C7 -3.26 -3.62 2.48; H8 -4.16 -3.15 2.89; C9 -1.99 -2.97 2.29; H10 -1.90 -1.87 2.36; H11 0.82 1.75 1.94; Hf(s) 1.00 2.07 -0.04; Hf(s) 2.00 -1.05 -0.03; Hf(s) -2.09 0.98 -0.02; Hf(s) -1.04 -2.10 0.04; N(s) -0.03 0.01 -0.07; Hf(s) -0.09 -4.99 0.10; Hf(s) -3.06 -6.06 -0.06; Hf(s) -4.05 -3.07 -0.06"}}, "run_times": ["a search for a fragment's poses with the learned potential PET-MAD (91 atoms): 554 s on 16 vCPUs (AMD EPYC).", "a search for a step's saddles with the learned potential PET-MAD (91 atoms): 1,611 s on 16 vCPUs (Intel Xeon).", "rev-vdW-DF2 search for a saddle and its ends in our DFT code, with the learned potential PET-MAD choosing the steps, 2 runs (91 atoms): 631 to 820 s each on 16 vCPUs (AMD EPYC).", "rev-vdW-DF2 relaxation of a slab in our DFT code (80 atoms): 41 s on 16 vCPUs (AMD EPYC).", "rev-vdW-DF2 single point on a slab in our DFT code, with a search for lower electronic states, 3 runs (80 to 91 atoms): 50 to 641 s each on 16 vCPUs (AMD EPYC, Intel Xeon).", "r²SCAN+rVV10 single point on a slab in our DFT code, with a search for lower electronic states, 2 runs (80 to 91 atoms): 185 to 247 s each on 16 vCPUs (AMD EPYC).", "optB88-vdW single point on a slab in our DFT code, with a search for lower electronic states, 2 runs (80 to 91 atoms): 68 to 71 s each on 16 vCPUs (AMD EPYC).", "RPBE single point on a slab in our DFT code, with a search for lower electronic states, 2 runs (80 to 91 atoms): 60 to 70 s each on 16 vCPUs (AMD EPYC, Intel Xeon).", "searches for saddles and their ends with a learned potential, and not DFT (91 atoms): 27 s on one shared H100.", "rev-vdW-DF2 force constants of an adsorbate by finite differences in our DFT code, 2 runs (91 atoms): 812 to 990 s each on 16 vCPUs (AMD EPYC, Intel Xeon)."]}